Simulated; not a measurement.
{"series": "added X (5.7 per nm², or 1/2 for each (1×1) cell of the unreconstructed face), on a monolayer of MoS₂", "what_changes": "the halogen X", "about": "These values are gathered from the members' own records, and the series may have further members that aren't given here. A pair of members is compared in the methods that have both. The methods disagree on it if two put it in opposite orders, each by more than any stated margin, and it's otherwise too close to tell if one is within that margin. Signs are counted likewise. A percentage is null where the mean size is within the margin. Agreement between methods doesn't show that they're right.", "quantities": [{"quantity": "the mean energy of 1/2 X₂(g) → X(surface), in eV", "methods_and_checks": ["r²SCAN+rVV10, on the lowest structures that a search on learned potentials and DFT's relaxations found. A mean or a change counts from the starting surface. RPBE, rev-vdW-DF2 and HSE06 are single points on the r²SCAN+rVV10 structures and lattice, and of those only rev-vdW-DF2 has dispersion. The cell keeps the untreated lattice, so a modified layer can be strained. Energies have no zero-point, thermal or spin–orbit terms, and none is a barrier. These values haven't been checked against measurements."], "members": [{"member": "F", "note": "Back bonds broken in the cell: 9. Added atoms that lie beneath a neighbour: 3. Atoms other than H, N, O, S and halogens that lie over 1.2 Å from the starting places that they best match: 1 Mo (up to 5.2 Å; 1 lifted by over 1.5 Å, and at most 4.9). New bonds among the surface's own atoms: 2 S–S.", "r²SCAN+rVV10": -2.05, "RPBE": -1.78, "rev-vdW-DF2": -1.93, "HSE06": -1.74}, {"member": "Cl", "note": "Back bonds broken in the cell: 6. Added atoms that lie beneath a neighbour: 0. Atoms other than H, N, O, S and halogens that lie over 1.2 Å from the starting places that they best match: 1 Mo (up to 4.7 Å; 1 lifted by over 1.5 Å, and at most 4.0). At least one group is held only by a long bond or hydrogen bond, which the counts of bonds, here and in the removals, can leave out. DFT also reached a lower structure, which doesn't count, as MoCl₆S and MoCl₇S had come off it. The lowest that doesn't count lies 1.52 eV a cell below this one (all of the first reaction's size).", "r²SCAN+rVV10": 0.11, "RPBE": 0.45, "rev-vdW-DF2": 0.18, "HSE06": 0.4}], "agreement": {"margin": 0.03, "all methods": {"on_each_member's_sign": {"agree": 2, "disagree": 0}, "on_each_pair's_order": {"agree": 1, "disagree": 0}}, "RPBE against r²SCAN+rVV10": {"on_each_member's_sign": {"agree": 2, "disagree": 0}, "on_each_pair's_order": {"agree": 1, "disagree": 0}, "mean_difference": 0.305, "mean_absolute_difference_as_percent_of_the_mean_size": 28.2, "mean_absolute_difference_in_changes_between_members_as_percent_of_their_mean_size": 3.2}, "rev-vdW-DF2 against r²SCAN+rVV10": {"on_each_member's_sign": {"agree": 2, "disagree": 0}, "on_each_pair's_order": {"agree": 1, "disagree": 0}, "mean_difference": 0.095, "mean_absolute_difference_as_percent_of_the_mean_size": 8.8, "mean_absolute_difference_in_changes_between_members_as_percent_of_their_mean_size": 2.3}, "HSE06 against r²SCAN+rVV10": {"on_each_member's_sign": {"agree": 2, "disagree": 0}, "on_each_pair's_order": {"agree": 1, "disagree": 0}, "mean_difference": 0.3, "mean_absolute_difference_as_percent_of_the_mean_size": 27.8, "mean_absolute_difference_in_changes_between_members_as_percent_of_their_mean_size": 0.9}}}, {"quantity": "the rise of the vacuum level over the slab's inside, in eV", "methods_and_checks": ["r²SCAN+rVV10, on the lowest structures that a search on learned potentials and DFT's relaxations found. A mean or a change counts from the starting surface. RPBE, rev-vdW-DF2 and HSE06 are single points on the r²SCAN+rVV10 structures and lattice, and of those only rev-vdW-DF2 has dispersion. The cell keeps the untreated lattice, so a modified layer can be strained. Energies have no zero-point, thermal or spin–orbit terms, and none is a barrier. These values haven't been checked against measurements. A rebuilt layer's shift of levels depends on the structure that its search ended in, which all the methods share. In 76 such layers a second search moved it by a mean 22% (0.24 eV) in r²SCAN+rVV10, and by up to 2 eV, with a change of sign. It moved 78 plain overlayers' shifts by a mean 4%, and seven of those by 0.05 to 0.5 eV."], "members": [{"member": "F", "r²SCAN+rVV10": 1.01, "RPBE": 1.06, "rev-vdW-DF2": 1.05, "HSE06": 1.02}, {"member": "Cl", "r²SCAN+rVV10": 0.13, "RPBE": 0.18, "rev-vdW-DF2": 0.09, "HSE06": 0.14}], "agreement": {"margin": 0.03, "all methods": {"on_each_member's_sign": {"agree": 2, "disagree": 0}, "on_each_pair's_order": {"agree": 1, "disagree": 0}}, "RPBE against r²SCAN+rVV10": {"on_each_member's_sign": {"agree": 2, "disagree": 0}, "on_each_pair's_order": {"agree": 1, "disagree": 0}, "mean_difference": 0.05, "mean_absolute_difference_as_percent_of_the_mean_size": 8.8, "mean_absolute_difference_in_changes_between_members_as_percent_of_their_mean_size": 0.0}, "rev-vdW-DF2 against r²SCAN+rVV10": {"on_each_member's_sign": {"agree": 2, "disagree": 0}, "on_each_pair's_order": {"agree": 1, "disagree": 0}, "mean_difference": 0.0, "mean_absolute_difference_as_percent_of_the_mean_size": 7.0, "mean_absolute_difference_in_changes_between_members_as_percent_of_their_mean_size": 9.1}, "HSE06 against r²SCAN+rVV10": {"on_each_member's_sign": {"agree": 2, "disagree": 0}, "on_each_pair's_order": {"agree": 1, "disagree": 0}, "mean_difference": 0.01, "mean_absolute_difference_as_percent_of_the_mean_size": 1.8, "mean_absolute_difference_in_changes_between_members_as_percent_of_their_mean_size": 0.0}}}]}